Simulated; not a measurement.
{"formula": "CrMoO4", "space_group": "C2/c", "property": "magnetic ground state among collinear orders", "method": {"name": "r²SCAN+U (U = 1 eV on Cr and 2.7 eV on Mo)", "program": "dft", "known_error": "On oxides and halides with a U in our tests, it told rightly whether a magnet has a net moment or is an antiferromagnet in 158 of 184, missed measured ordered moments by 0.3 μB on average, and gave an order to 10 of 11 that really have none. Its competing phases and elements may have used any of our builds. Put on one zero, their energies agreed within 0.13 meV per atom in nine of ten, but about one magnetic run in fifty ended in another state."}, "notes": ["The moments are spins alone, and a site's is that within a sphere whose radius is about 0.4 of its atom's shortest bond.", "A label such as O2 counts that element's sites, in the structure's order.", "In our tests on oxides, the gap in r²SCAN with a U missed measured ones by 0.5 eV on average, and was about as often too wide as too narrow."], "caution": "Some of these results are doubtful; see the notes after them.", "structure": {"cell": {"a": 10.797, "b": 6.127, "c": 4.75, "beta": 113.35}, "sites": [["Cr", "4c", 0.25, 0.25, 0], ["Mo", "4e", 0, 0.1855, 0.25], ["O", "8f", 0.1048, 0.0956, 0.6562], ["O", "8f", 0.1206, 0.3511, 0.1868]], "relaxed_in": "r²SCAN+U (U = 1 eV on Cr and 2.7 eV on Mo)", "starting_structure": "a calculated one from the Open Quantum Materials Database"}, "values": {"magnetic_order": "ferromagnetic", "kind_of_order_is_decided_in_this_method": true, "net_moment_μB_per_formula_unit": 4.0, "magnetisation_T": 0.65, "site_moments_μB": {"Cr": 3.02, "Mo": 0.12, "O2": -0.03}, "list_of_orders": [{"order": "parallel spins", "energy_meV_per_magnetic_atom": 0}, {"order": "spins opposed in none of the Cr–Cr pairs at 3.88 Å, none at 4.75 Å and half at 4.96 Å", "energy_meV_per_magnetic_atom": 1.3}, {"order": "spins opposed in half of the Cr–Cr pairs at 3.88 Å, all at 4.75 Å and all at 4.96 Å", "energy_meV_per_magnetic_atom": 2.3}, {"order": "spins opposed in none of the Cr–Cr pairs at 3.88 Å, none at 4.75 Å and all at 4.96 Å", "energy_meV_per_magnetic_atom": 2.5}, {"order": "spins opposed in all of the Cr–Cr pairs at 3.88 Å, none at 4.75 Å and all at 4.96 Å", "energy_meV_per_magnetic_atom": 4.7}]}, "ground_state": {"method": "r²SCAN+U", "program": "dft", "energy_above_hull_meV_per_atom": 211}, "notes_on_the_results": {"notes": ["By their coarse meshes of k-points, the list's energies can be several meV off.", "The crystal lies 211 meV per atom above another structure of this formula, one from the Materials Project in space group Cmmm.", "This is the lowest state found from ten collinear starts. The list's distances and energies, per Cr, are from rougher runs with fewer k-points, on the structure relaxed from parallel spins. With the full k-points, and relaxed only where that promised a gain, the best other state of short period (spins opposed in half of the pairs at 3.88 Å, all at 4.75 Å and all at 4.96 Å) lies 2.3 meV per Cr higher. An order that turns over less often, as with two layers up and two down, or unevenly, as with one spin in four, lies closer to parallel spins, at +1.3 meV per Cr with the full k-points, but isn't counted as the best other state. The list leaves out further states, from +3.6 up.", "The electrons with a U may settle in several states, and this is the lowest that a search found in this cell."]}}